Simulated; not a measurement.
{"material": "amorphous La₅₀Nb₅₀ oxide", "nominal_atomic_percent": {"La": 16.67, "Nb": 16.67, "O": 66.67}, "how_its_cells_were_made": "The learned potential PET-MAD-S 1.6 cooled 6 melts of about 102 atoms (starting temperature 3600 to 4300 K) at 80 to 94 K/ps, with its pressure corrected to DFT's, to 45% of their starting temperature, and then to 300 K in a few ps. VASP, in r²SCAN+rVV10 without spin, then relaxed each glass's atoms and volume at 0 K. Springs kept the hot anions from pairing. So fast a quench leaves more disorder than a real glass has, and the composition may really crystallise or unmix.", "cell": "Number 5 of 6. One cell's values scatter about the glass's.", "atoms_in_the_cell": {"La": 17, "Nb": 17, "O": 68}, "structure": {"method": "A learned potential's quench, last relaxed in r²SCAN+rVV10 by our DFT code.", "cubic_cell_side_angstrom": 11.57, "positions_angstrom": {"La": [[2.54, 0.53, 9.88], [0.17, 5.92, 6.91], [8.69, 11.42, 5.03], [6.73, 2.44, 3.01], [4.86, 3.43, 11.51], [11.47, 6.15, 0.71], [2.58, 9.43, 1.68], [7.01, 1.82, 8.47], [1.49, 0.16, 5.34], [9.92, 9.85, 11.44], [11.12, 3.4, 3.55], [6.94, 7.83, 5.68], [7.16, 9.41, 2.35], [10.25, 7.8, 3.92], [4.95, 5.99, 2.86], [3.55, 7.2, 7.4], [7.62, 5.61, 9.4]], "Nb": [[1.1, 2.73, 0.59], [4.82, 10.52, 7.18], [8.53, 4.11, 5.65], [3.46, 3.08, 4.12], [1.43, 8.28, 10.01], [4.73, 11.06, 3.88], [5.61, 4.61, 6.55], [8.2, 6.12, 1.68], [1.83, 6.62, 3.94], [3.05, 3.23, 7.84], [11.06, 11.39, 2.65], [8.86, 2.31, 11.4], [11.32, 3.78, 9.67], [5.43, 11.46, 0.11], [10.47, 2.1, 7.3], [9.44, 8.83, 7.72], [4.14, 6.77, 11.26]], "O": [[5.59, 9.48, 4.47], [0.11, 1.59, 1.77], [6.74, 0.16, 3.77], [11.52, 10.14, 4.0], [5.31, 0.91, 10.08], [2.8, 11.0, 3.4], [10.41, 5.23, 8.97], [0.14, 5.69, 4.57], [11.29, 7.87, 10.74], [3.62, 10.52, 8.51], [8.7, 5.91, 5.38], [0.6, 1.94, 10.48], [2.78, 4.99, 3.83], [5.78, 6.01, 7.76], [4.49, 1.46, 4.25], [8.44, 9.16, 4.36], [9.33, 10.96, 2.28], [3.69, 10.8, 5.72], [10.82, 1.06, 4.22], [8.71, 1.81, 6.57], [9.08, 0.58, 10.9], [3.67, 5.32, 0.76], [7.51, 4.11, 7.38], [5.08, 6.1, 5.37], [5.75, 1.47, 1.08], [8.23, 7.49, 8.11], [3.25, 7.64, 3.16], [4.58, 3.55, 2.67], [11.25, 0.5, 6.98], [4.99, 10.53, 2.08], [10.43, 3.74, 6.12], [10.55, 8.03, 6.42], [2.55, 1.52, 7.32], [3.19, 2.98, 9.64], [6.84, 4.78, 1.66], [5.08, 3.28, 7.95], [0.53, 3.2, 7.99], [3.66, 10.78, 11.5], [2.14, 7.49, 0.15], [0.3, 10.42, 1.23], [2.48, 5.04, 7.55], [1.07, 4.54, 10.75], [9.11, 8.07, 1.6], [5.05, 7.77, 0.91], [0.84, 4.22, 1.78], [8.62, 6.13, 11.44], [3.93, 3.64, 5.86], [10.05, 9.74, 9.17], [8.81, 3.17, 4.08], [3.46, 7.71, 9.66], [7.36, 3.14, 10.5], [6.59, 3.91, 5.04], [1.76, 2.33, 4.23], [8.32, 9.99, 6.85], [1.29, 10.07, 10.11], [6.15, 0.24, 7.1], [5.44, 5.65, 10.44], [9.75, 2.43, 9.01], [2.8, 2.13, 0.62], [5.39, 8.76, 7.18], [1.92, 7.34, 5.63], [1.22, 7.59, 8.28], [6.91, 10.34, 0.08], [0.66, 7.46, 2.62], [9.76, 5.5, 2.46], [10.33, 3.58, 11.42], [8.6, 2.23, 1.6], [7.08, 7.08, 3.04]]}}, "density": {"method": "The volume that VASP's r²SCAN+rVV10 gave after the learned potential's quench.", "known_error": "It was 4% from the measured density (root mean square) in 45 oxide glasses and dense films.", "g_per_cm3": 5.39}, "thermal_conductivity": {"method": "Calculated by the harmonic theory of Allen and Feldman, in r²SCAN+rVV10 without spin, by our plane-wave PAW DFT code. That relaxed the cell's atoms again at its volume, to 0.003 eV/Å, and found its force constants by perturbation theory, at 500 eV and Γ. They were interpolated to 4×4×4 wavevectors, with the long-ranged forces of the Born charges. A mode's diffusivity sums its couplings to the others by the heat flux, and we gave that sum's delta function a Gaussian's standard deviation of 0.92 meV, which is four spacings of the lower half of the modes. The modes have Bose–Einstein statistics, and the structure is frozen at every temperature. Anharmonicity, the long free paths of sound waves, any electrons' heat and a film's interfaces are left out.", "known_error": "It usually reads low, and it failed its check on films. For about 55 bulk oxide glasses at room temperature, it gave a median 0.8 of the measured value, and 0.65 to 1.1 for eight in ten. About a quarter of those were measured as diffusivities, which we multiplied by our own heat capacities. For 19 oxide and nitride films the median was 0.8 too, but that range was 0.5 to 1.6, and it predicted the changes between one laboratory's films no better than assuming none. In–Zn and In–Ga–Zn oxides read 0.45 to 0.75, and no oxide of Hf or Zr could be checked. Other temperatures are nearly unchecked, and the cold values can be much lower still, as Si₃N₄'s was at 100 K.", "cautions": ["Some of these results are doubtful; see the notes after them."], "at_300_k_w_per_m_k": 0.684, "along_x_y_and_z_at_300_k_w_per_m_k": [0.694, 0.638, 0.721], "by_temperature_w_per_m_k": {"100 K": 0.397, "150 K": 0.509, "200 K": 0.587, "250 K": 0.643, "300 K": 0.684, "400 K": 0.736, "500 K": 0.766, "600 K": 0.784}, "notes_on_the_results": {"cautions": ["In this cell, some interpolated modes away from Γ are imaginary, and are left out."]}}, "dielectric_response": {"method": "Perturbation theory in r²SCAN+rVV10 by our DFT code, on a shifted 2×2×2 mesh, with the ions' part from the harmonic modes at Γ. One soft mode can dominate that part in a cell.", "known_error": "These weren't themselves checked against measurements. In 356 oxide cells both constants were a median 2% above those of a method in VASP, whose static constant erred by about 25% against measured oxides. That one was 1.6 to 1.8 times too high for five of nine films with much La or Zr, and only 0.4 to 0.6 of the four highest measured constants, those of Nb₂O₅, SrTa₂O₆, LaLuO₃ and a bismuth borate.", "electronic_dielectric_constant": 4.18, "static_dielectric_constant": 21.2, "mean_born_charges_e": {"La": 4.4, "Nb": 5.08, "O": -2.37}}, "run_times": ["r²SCAN+rVV10 relaxation, perturbation theory with a field and Allen–Feldman sums in our DFT code (102 atoms): 630 s on 16 vCPUs (AMD EPYC)."]}